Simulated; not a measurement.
{"formula": "Ag5Sb3", "space_group": "Cmmm", "property": "electric field gradients and quadrupole couplings", "method": {"name": "r²SCAN", "program": "dft", "known_error": "In our tests on 74 crystals, 83 quadrupole couplings of various elements lay typically 10% from the measured ones, and within 25% four times in five, though small ones can be far off."}, "notes": ["The gradients are for atoms at rest. Vzz is the tensor's principal value of largest size. A coupling is the size of eQVzz/h, for the isotope's tabulated quadrupole moment Q (Stone, IAEA, INDC(NDS)-0833, 2021). A site's number counts its element's sites in the structure's order.", "Spin–orbit coupling is left out, which can move the gradients at and beside Sb. In our tests it moved some heavy elements' by next to nothing, and Bi's in Bi₂Se₃ by over half."], "caution": "Some of these results are doubtful; see the notes after them.", "structure": {"cell": {"a": 8.681, "b": 9.024, "c": 4.299}, "sites": [["Ag", "2a", 0, 0, 0], ["Ag", "4e", 0.25, 0.25, 0], ["Ag", "4h", 0.2466, 0, 0.5], ["Sb", "2b", 0.5, 0, 0], ["Sb", "4j", 0, 0.2266, 0.5]], "relaxed_in": "r²SCAN", "starting_structure": "a calculated one from the Alexandria database"}, "values": {"sites": {"Ag1": {"Vzz_1e21_V_per_m2": -1.85, "asymmetry": 0.92}, "Ag2": {"Vzz_1e21_V_per_m2": 1.65, "asymmetry": 0.38}, "Ag3": {"Vzz_1e21_V_per_m2": -1.18, "asymmetry": 0.25}, "Sb1": {"Vzz_1e21_V_per_m2": 11.3, "asymmetry": 0.73, "Vzz_axis": "along b", "isotope": "121Sb", "quadrupole_coupling_size_MHz": 148, "highest_NQR_line_MHz": 40.9}, "Sb2": {"Vzz_1e21_V_per_m2": 6.57, "asymmetry": 0.47, "Vzz_axis": "along b", "isotope": "121Sb", "quadrupole_coupling_size_MHz": 86.3, "highest_NQR_line_MHz": 24.9}}}, "ground_state": {"method": "r²SCAN", "program": "dft", "energy_above_hull_meV_per_atom": 145, "magnetic_order": "none"}, "notes_on_the_results": {"notes": ["By Löwdin's projections, Sb1's p orbital along the axis of Vzz holds 1.04 electrons, and the two across it 1.23 each on average; Sb2's p orbital along the axis of Vzz holds 1.16 electrons, and the two across it 1.28 each on average. These counts move charge from anions to cations, so they compare only between sites with like neighbours, and to about 0.03 electron. In our tests an imbalance of under 0.2 electron followed the gradient poorly.", "At Ag1, Ag2 and Ag3, a coarser mesh of k-points may change the gradient by up to a quarter, or by 0.04 × 10²¹ V/m² where it is small.", "Where the asymmetry is near 1, Vzz's sign and axis say little."]}, "run_times": {"this_property": ["r²SCAN single point with electric field gradients, 2 runs (8 atoms): 8 s (1,100 k-points) and 16 s (2,420 k-points) on 16 vCPUs (AMD EPYC).", "r²SCAN single point (8 atoms, 512 k-points): 54 s on 4 vCPUs (Intel Xeon).", "Together these used 10 vCPU-minutes."]}}